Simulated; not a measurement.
{"formula": "Eu3S2F4", "space_group": "I4/mmm", "property": "magnetic ground state among collinear orders", "method": {"name": "r²SCAN", "program": "dft", "known_error": "On compounds whose moments are Eu's in our tests, it told rightly whether a magnet has a net moment or is an antiferromagnet in 40 of 65, gave a net moment to 25 of the 51 antiferromagnets, and gave moments to all 6 that have no magnetic order. Its competing phases and elements may have used one too. Put on one zero, their energies agreed within 0.13 meV per atom in nine of ten, but about one magnetic run in fifty ended in another state."}, "notes": ["The moments are spins alone, and a site's is that within a sphere whose radius is about 0.4 of its atom's shortest bond.", "A label such as Eu1 counts that element's sites, in the structure's order.", "The polarisation is averaged over about 0.1 eV.", "r²SCAN can make the volume of a compound of divalent Eu 5% too small.", "r²SCAN can choose the wrong magnetic order in a metal."], "caution": "Some of these results are doubtful; see the notes after them.", "structure": {"cell": {"a": 3.972, "c": 19.502}, "sites": [["Eu", "2a", 0, 0, 0], ["Eu", "4e", 0, 0, 0.3416], ["S", "4e", 0, 0, 0.1941], ["F", "8g", 0, 0.5, 0.0683]], "relaxed_in": "r²SCAN", "starting_structure": "a calculated one from the Materials Project"}, "values": {"magnetic_order": "ferromagnetic", "kind_of_order_is_decided_in_this_method": false, "net_moment_μB_per_formula_unit": 19.0, "magnetisation_T": 1.44, "site_moments_μB": {"Eu1": 6.28, "Eu2": 6.4, "S": -0.21}, "spin_polarisation_at_fermi_level_percent": 100, "whole_band_gap_of_the_insulating_spin_eV": 3.01, "list_of_orders": [{"order": "parallel spins", "energy_meV_per_magnetic_atom": 0}, {"order": "spins opposed in half of the Eu1–Eu1 pairs at 3.97 Å, half of the Eu1–Eu2 pairs at 4.18 Å, half of the Eu2–Eu2 pairs at 4.54 Å, all at 5.62 Å and none of the Eu1–Eu2 pairs at 6.66 Å", "energy_meV_per_magnetic_atom": 0.7}, {"order": "spins opposed in half of the Eu1–Eu1 pairs at 3.97 Å, half of the Eu1–Eu2 pairs at 4.18 Å, half of the Eu2–Eu2 pairs at 4.54 Å, all at 5.62 Å and all of the Eu1–Eu2 pairs at 6.66 Å", "energy_meV_per_magnetic_atom": 0.8}]}, "ground_state": {"method": "r²SCAN", "program": "dft", "energy_above_hull_meV_per_atom": 13}, "notes_on_the_results": {"notes": ["By their coarse meshes of k-points, the list's energies can be several meV off.", "Its Eu has a moment of about 6 μB, which marks it as trivalent, or nearly so. The real trivalent ion has no moment in its ground state, since its orbital moment, which is left out here, cancels its spin. r²SCAN also puts its one empty majority-spin 4f level at or just above the Fermi level, which closes any real gap or makes it far too narrow.", "The magnetic order is undecided, since the lowest states are too close to rank with confidence. One of them has opposed spins and no net moment, and the values are for another. The pairs that S bridges at over 140° are Eu–S–Eu at 5.62 Å (152°).", "This is the lowest state found from 16 collinear starts. The list's distances and energies, per Eu, are from rougher runs with fewer k-points, on the structure relaxed from parallel spins. With the two compared states relaxed and with the full k-points, the best other state lies 3.9 meV per Eu higher. The list leaves out further states, from +2.6 up.", "It is a half-metal, with its gap in the minority spin. r²SCAN puts europium's filled 4f states too high, which often closes a gap, and then makes its magnetic order and spin polarisation unreliable. In that functional the crystal's electrons nearly fill whole bands, so the real one may well be a semiconductor."]}}